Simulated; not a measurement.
{"property": "capture of carriers at a defect's level", "host": "cubic BN", "formula": "BN", "space_group": "F-43m", "defect": "N on a site of B", "symbol": "N_B", "level": "(-1/-2)", "method": "Every value is calculated by DFT, and not measured, in our plane-wave PAW DFT code. Each is under its method's name: the screened hybrid HSE06; DD-r²SCAN, which is r²SCAN with a share of 1/ε∞ = 0.224 of unscreened exact exchange; the middle-range hybrid HISS; or plain r²SCAN, whose gap is too narrow. The cell has 216 sites, on r²SCAN's lattice, with one mean-value k-point and smooth cutoffs centred on 480 eV (HSE06 and HISS) and 510 eV (DD-r²SCAN and r²SCAN). Each charge's start came from a search of many sites, shapes and spins in r²SCAN and HSE06. HSE06 relaxed those starts. To find two states that a downhill path joins, one charge's structure is then given the other charge and relaxed. Each method relaxed both states at those spins, and followed each along the line through the minima, with closed shells kept unpolarised. Lower electronic states were searched for at both minima's structures, and not at the other points. The points take a looser SCF tolerance than the default, which moved a test's energy by under 0.2 meV. Where the carrier leaves its orbital on the defect, the difference of the two curves is extended as a straight line. Levels have Kumagai and Oba's correction (Phys. Rev. B 89, 195205), and count from that method's own band edges. The ions beyond the cell are added, as a second vibration that a point charge displaces, to the relaxation energies, Huang–Rhys factors, light, barriers and cross-sections. Cross-sections follow Alkauskas, Yan and Van de Walle (Phys. Rev. B 90, 075202), on each method's anharmonic curves. All take HSE06's electron–phonon coupling with the bands within 26 meV of the edge, uncorrected for the cell's charge, and a point charge's Sommerfeld factor at HSE06's harmonic mean mass. That analysis is by our own code. There is no spin–orbit coupling, dispersion term, vibrational entropy or narrowing of the gap by vibrations.", "lab_check": {"result": "This kind missed most of the marks that were set before it was compared with measurements. Only its levels passed. The figures are HSE06's, mostly for Si, Ge and GaN, and no gate oxide or silicon nitride was checked.", "levels": "Passed in HSE06 and DD-r²SCAN, and missed in the other two. 55 of 57 were found, and missed by 0.13 eV on average (10% of the gap), and by up to 0.67. DD-r²SCAN's missed by 0.13, HISS's by 0.18 and r²SCAN's by 0.28. Differences within a host missed by 0.14 eV, which is 90% of their mean size, though those over 0.2 eV had the right sign in 93% of pairs. The only three in oxides (Ga₂O₃ and ZnO) were all about 0.4 eV too shallow (34 to 71% of their depth). HSE06's gaps of GaN and AlN are 8% too narrow, and the other hybrids' 5 to 16% too wide. Oxides' gaps may be further off.", "relaxation_energies": "Missed. 20 were too large by 0.17 eV on average (53% of the measured mean), as an offset and not a factor, and the other hybrids' were larger still. In GaN about 0.07 eV of that comes from how the measured ones are defined. Changes within a host were good to 28%, and those over 0.1 eV had the right sign in 96% of pairs. Ten phonon energies were 37% too low, largely as they leave out the ions beyond the cell.", "light": "Missed. All 16 energies were too low, by 0.45 eV on average (17%; DD-r²SCAN's missed by 12% and HISS's by 11%) and by up to 1.3 in ZnO, though changes over 0.2 eV within a host all had the right sign. Ten widths in GaN were within 11% on average, but their order was unreliable.", "cross_sections": "Missed badly. 30 of 44 got a value. The 16 that release under three times their relaxation energy were off by a median factor of 10, and by up to 10⁵. The other 14 were off by a median factor of about 6,000, and by up to 10¹⁰ or more, nearly all too low, as were all 7 at attractive centres.", "barriers": "Missed. The cross-sections' own had a value for only 11, which missed by 0.02 eV on average, or as much as their size. Of the 16 classical barriers on the curves, 8 were under 0.1 eV, and the rest were 0.12 to 2.3 eV. So a high barrier or a small cross-section here doesn't show that the real capture is slow."}, "known_error": "A random sample, of 69 levels of 25 defects, was repeated in HSE06 in a cell about twice as large, at one k-point. In gaps over 2 eV the levels moved by 0.3% of the gap on average, the relaxation energies by 1.5% of their mean and the barriers by 5% of theirs. In narrower gaps those were 1.3%, 7% and 27%, the last mostly in a few cases. Cross-sections typically moved under twofold, but at worst by over 10⁵ (in Ge). By the later, fuller set of those repeats, about one in nine distances between the minima, and one in seven Huang–Rhys factors, moved by 10% or more. Searching 26 crossings in all coordinates changed their barriers by about 20% of their mean, and lowered 5 by over 0.1 eV. In a small cell, VASP's HSE06 repeated 172 sums of the two relaxation energies to 0.3% of their mean in the wider gaps, and to 0.5% in the narrower. In one more it ended in another electronic state, and was 55% higher. A barrier that rests on an extended curve is rough. Searching 47 defects again, with three times the random moves, found a state that was over 0.1 eV lower at 5 of their 154 stable charges (3%), all in oxides.", "definitions": "Q is the mass-weighted distance along the straight line from the higher charge's minimum (x = 0) to the lower's (x = 1). A charge's relaxation energy is its energy at the other's structure above its own minimum. Its phonon energy is from the cell's curvature along Q about that minimum, and its Huang–Rhys factor counts the phonons in its relaxation. A barrier on the curves is the least classical energy at which the two states meet, with the carrier at its band's edge. Tunnelling or a crossing off the line can make a real activation energy far lower, and a repulsive centre's field adds to it. Marcus's is (released − λ)²/4λ, for the mean relaxation energy λ, where the two are within twofold. A capture is inverted if it releases more than the final charge's relaxation energy. Light's energies are vertical ones, between the level and that band's edge. They're given where they lie in the gap and both charges keep the carrier on the defect, and don't show that it glows. A width is at half height, for a Gaussian. It takes one vibration along the line for all those in the cell, and so is narrower than they would give wherever soft and stiff ones both take part. A cross-section is for direct capture by many phonons alone, into one final structure, and is the coefficient over √(3kT/m), with the density-of-states mass. It leaves out capture through excited or hydrogen-like states, other vibrations, Auger capture and light, so a real one can be far larger. The carrier is taken to be in its band, though many oxides trap holes by themselves. A host's atom between the sites, with an empty site beside it, has sometimes just swung aside by about 1 Å, with its bonds whole. A small v is a vacancy.", "notes_with_values_in_HSE06_unless_they_name_another_method": ["Some of these results are doubtful; see the notes after them."], "band_gap_eV": {"HSE06": 5.79, "DD-r²SCAN": 6.68, "HISS": 6.65, "r²SCAN": 5.0}, "level_above_valence_band_eV": {"HSE06": 5.42, "DD-r²SCAN": 5.86, "HISS": 5.92, "r²SCAN": 4.78}, "distance_between_the_minima_u½Å": {"HSE06": 0.84, "DD-r²SCAN": 0.87, "HISS": 0.88, "r²SCAN": 0.83}, "longest_move_of_an_atom_Å": {"HSE06": 0.13, "DD-r²SCAN": 0.13, "HISS": 0.14, "r²SCAN": 0.11}, "part_of_each_relaxation_energy_from_ions_beyond_the_cell_eV": 0.15, "states": [{"charge": -1, "net_spin_μB": 1, "structure_in_HSE06": "One N lies 0.65 Å from a 4-fold site of B, with 2 N at 1.43 Å.", "relaxation_energy_eV": {"HSE06": 0.73, "DD-r²SCAN": 0.79, "HISS": 0.81, "r²SCAN": 0.72}, "phonon_energy_meV": {"HSE06": 87, "DD-r²SCAN": 88, "HISS": 90, "r²SCAN": 86}, "Huang_Rhys_factor": {"HSE06": 7.7, "DD-r²SCAN": 8.2, "HISS": 8.3, "r²SCAN": 7.5}}, {"charge": -2, "net_spin_μB": 0, "structure_in_HSE06": "One N lies 0.59 Å from a 4-fold site of B, with 2 N at 1.46 to 1.47 Å.", "relaxation_energy_eV": {"HSE06": 0.87, "DD-r²SCAN": 0.93, "HISS": 1.0, "r²SCAN": 0.8}, "phonon_energy_meV": {"HSE06": 92, "DD-r²SCAN": 93, "HISS": 95, "r²SCAN": 91}, "Huang_Rhys_factor": {"HSE06": 8.7, "DD-r²SCAN": 9.3, "HISS": 9.9, "r²SCAN": 8.1}}], "electron_capture": {"reaction": "N_B(-1) + e⁻ → N_B(-2)", "centre": "repulsive", "energy_released_eV": {"HSE06": 0.36, "DD-r²SCAN": 0.82, "HISS": 0.73, "r²SCAN": 0.22}, "barrier_on_the_curves_eV": {"HSE06": 0.07, "DD-r²SCAN": 0.0, "HISS": 0.02}, "Marcus's_barrier_eV": {"HSE06": 0.06, "DD-r²SCAN": 0.0, "HISS": 0.01, "r²SCAN": 0.1}, "absorbed_light_that_frees_the_carrier_eV": {"HSE06": 1.1, "DD-r²SCAN": 1.61, "HISS": 1.54, "r²SCAN": 0.94}, "doubts_on_the_cross_section": "With the coupling at N_B(-1) instead, HSE06 gives 1.4e-18 cm².", "direct_multiphonon_cross_section_at_300_K_cm²": {"HSE06": 1.2e-19, "DD-r²SCAN": 7e-19, "HISS": 4.7e-19, "r²SCAN": 4.2e-20}, "its_range_among_the_hybrids_in_decades": 0.8, "in_HSE06": {"coupling_eV_per_u½Å": 0.025, "coupling_taken_at": "N_B(-2)", "Sommerfeld_factor_at_300_K": 0.002, "coefficient_at_300_K_cm³_per_s": 2.2e-12, "cross_section_cm²": {"150 K": 1.8e-20, "450 K": 3e-19}, "its_activation_energy_near_300_K_eV": 0.06}}, "hole_capture": {"reaction": "N_B(-2) + h⁺ → N_B(-1)", "centre": "attractive", "energy_released_eV": {"HSE06": 5.42, "DD-r²SCAN": 5.86, "HISS": 5.92, "r²SCAN": 4.78}, "barrier_rests_on_an_extended_curve_in": "HSE06, DD-r²SCAN, HISS and r²SCAN", "barrier_on_the_curves_eV": {"HSE06": "over 2.5", "DD-r²SCAN": "over 2.5", "HISS": "over 2.5", "r²SCAN": "over 2.5"}, "Marcus's_barrier_eV": {"HSE06": "over 2.5", "DD-r²SCAN": "over 2.5", "HISS": "over 2.5", "r²SCAN": "over 2.5"}, "emitted_light_eV": {"HSE06": 4.69, "DD-r²SCAN": 5.07, "HISS": 5.11, "r²SCAN": 4.06}, "its_width_at_0_K_eV": {"HSE06": 0.59, "DD-r²SCAN": 0.6, "HISS": 0.6, "r²SCAN": 0.59}, "doubts_on_the_cross_section": "In HSE06 the capture releases over three times its relaxation energy, where one vibration gives far too little, and other routes usually take over. An attractive centre often captures much faster through its hydrogen-like states.", "direct_multiphonon_cross_section_at_300_K_cm²": {"HSE06": "under 1e-24", "DD-r²SCAN": "under 1e-24", "HISS": "under 1e-24", "r²SCAN": "under 1e-24"}, "in_HSE06": {"coupling_eV_per_u½Å": 0.08, "coupling_taken_at": "N_B(-1)", "Sommerfeld_factor_at_300_K": 33.0}}, "agreement_between_methods": {"the_level_lies": {"in the gap's upper half": "HSE06, DD-r²SCAN, HISS and r²SCAN"}, "the_lower_barrier_on_the_curves_is": {"the electron's": "HSE06, DD-r²SCAN, HISS and r²SCAN"}, "the_electron's_capture_is": {"not inverted": "HSE06, DD-r²SCAN, HISS and r²SCAN"}, "the_hole's_capture_is": {"inverted": "HSE06, DD-r²SCAN, HISS and r²SCAN"}, "range_of_λ_among_the_hybrids_as_percent_of_its_mean": 12}, "atoms_in_HSE06": {"orbital_that_takes_the_carrier": "By Löwdin's projections at x = 0.5 and one k-point, which can make like atoms differ, it has 42% on N1 (mostly p) and 32% on N4 (mostly p), and 1% on the half of the atoms that is furthest from the defect.", "bonds_and_near_distances_that_change_most_Å_from_-1_to_-2": ["N1–N4 1.90 → 2.06", "B5–N4 1.474 → 1.419", "N4–B4 1.475 → 1.421", "N4–B1 1.513 → 1.469", "B2–N2 1.537 → 1.498", "B3–N3 1.537 → 1.500", "B1–N6 1.587 → 1.623"], "columns": "atom | place at x = 0, in Å from the defect's middle | move to x = 1, in Å | moments at x = 0 and 1, in μB | Bader charges likewise", "nearest_atoms": ["N1 | 0.00 0.00 0.00 | 0.01 0.06 0.05 | 0.37 0.00 | -0.24 -0.36", "N2 | -0.52 1.20 -0.59 | -0.06 0.03 0.00 | 0.05 0.00 | -1.57 -1.70", "N3 | -0.52 -0.59 1.20 | -0.05 0.00 0.03 | 0.05 0.00 | -1.57 -1.70", "N4 | 1.59 -0.74 -0.74 | 0.09 -0.07 -0.06 | 0.35 0.00 | -1.93 -2.27", "B1 | 0.53 -1.50 -1.50 | 0.03 0.03 0.03 | 0.01 0.00 | 2.25 2.25", "N5 | 1.50 1.30 1.30 | 0.02 0.02 0.02 | 0.01 0.00 | -2.25 -2.26", "B2 | -1.33 2.12 0.33 | -0.02 0.01 -0.01 | 0.01 0.00 | 2.24 2.25", "B3 | -1.33 0.33 2.12 | -0.02 -0.01 0.01 | 0.01 0.00 | 2.24 2.25", "B4 | 2.33 0.27 -1.51 | 0.01 -0.04 0.00 | 0.02 0.00 | 2.25 2.25", "B5 | 2.33 -1.51 0.27 | 0.01 0.00 -0.03 | 0.02 0.00 | 2.25 2.25", "N6 | 1.40 -2.44 -2.44 | 0.01 -0.01 -0.01 | 0.01 0.00 | -2.24 -2.23"]}, "curves_in_HSE06": {"columns": "x | Q in u½Å | the cell's energy in eV above its own minimum, of N_B(-1) | of N_B(-2). Brackets mark a point that the curve leaves out, as one charge's electrons are changing their state there or before it, and a dash one that wasn't obtained.", "points": ["-1.97 | -1.66 | 2.528 | –", "-1.44 | -1.22 | 1.397 | (3.395)", "-0.95 | -0.80 | 0.605 | (2.477)", "-0.47 | -0.40 | 0.147 | 1.519", "0.00 | 0.00 | 0.000 | 0.716", "0.25 | 0.21 | 0.039 | 0.404", "0.50 | 0.42 | 0.154 | 0.180", "0.75 | 0.63 | 0.339 | 0.045", "1.00 | 0.84 | 0.584 | 0.000", "1.44 | 1.21 | 1.132 | 0.138", "1.92 | 1.62 | (1.873) | 0.596", "2.42 | 2.04 | (2.863) | 1.394", "2.95 | 2.48 | – | 2.592"]}, "host_crystal": {"primitive_cell_Å": ["1.8049 -1.8049 0.0000", "-1.8049 0.0000 -1.8049", "1.8049 1.8049 0.0000"], "supercell_matrix": [[-3, 0, 3], [-3, 0, -3], [-3, -6, -3]], "nearest_image_Å": 10.8, "means_over_directions_in_r²SCAN": {"optical_permittivity": 4.46, "static_permittivity": 6.93, "mean_longitudinal_optical_phonon_meV": 161}, "masses_of_one_band_and_valley_in_HSE06": {"electron": {"density_of_states": 0.41, "harmonic_mean": 0.37}, "hole": {"density_of_states": 1.0, "harmonic_mean": 0.49}}}, "notes_on_the_results": {"notes_with_values_in_HSE06_unless_they_name_another_method": ["This N_B(-2) lies 0.37 eV above the lowest that was found at that charge, and so is metastable. The level between the two charges' lowest states is at 5.06 eV from the valence band's edge."]}, "run_times": ["HSE06 relaxation and search for lower electronic states in our DFT code, 4 runs (216 atoms): 15 to 22 s each on one H100.", "HSE06 in our DFT code: both charges' relaxations, the points of both curves, and the searches for lower electronic states (216 atoms): 117 s on one H100.", "HSE06 relaxation of the perfect supercell, and band edges in the primitive cell, in our DFT code (216 atoms): 10 s on one H100.", "HSE06 electron–phonon couplings with the band edges in our DFT code (216 atoms): 76 s on one H100.", "DD-r²SCAN in our DFT code: both charges' relaxations, the points of both curves, and the searches for lower electronic states (216 atoms): 133 s on one H100.", "DD-r²SCAN relaxation of the perfect supercell, and band edges in the primitive cell, in our DFT code (216 atoms): 12 s on one H100.", "HISS in our DFT code: both charges' relaxations, the points of both curves, and the searches for lower electronic states (216 atoms): 148 s on one H100.", "HISS relaxation of the perfect supercell, and band edges in the primitive cell, in our DFT code (216 atoms): 22 s on one H100.", "r²SCAN in our DFT code: both charges' relaxations, the points of both curves, and the searches for lower electronic states (216 atoms): 455 s on 32 vCPUs (AMD EPYC 9755).", "r²SCAN relaxation of the perfect supercell, and band edges in the primitive cell, in our DFT code (216 atoms): 12 s on 32 vCPUs (AMD EPYC 9755)."]}